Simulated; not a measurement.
{"formula": "CaMg2Cu9", "space_group": "R-3m", "property": "relaxed structure and formation energy", "method": {"name": "r²SCAN", "program": "dft", "known_error": "On alloys and other crystals with few anions or none in our tests, it missed measured formation enthalpies by 0.05 eV per atom and volumes by 1.5% on average. Its competing phases and elements may have used any of our builds. Put on one zero, their energies agreed within 0.13 meV per atom in nine of ten, but about one magnetic run in fifty ended in another state."}, "notes": ["A learned potential took the relaxation's first steps, and DFT finished it. No distortion of lower symmetry was looked for, except any that an order of spins or orbitals brings, so the crystal may be unstable against one.", "The hull is built from a list of measured and predicted phases of these elements, in the same method. Most of those were relaxed by a learned potential and then loosely by DFT, which in a few left the potential's cell as it was.", "In our tests the cohesive energies of 22 transition metals missed by 0.4 eV per atom on average, and a compound carries its elements' errors in proportion.", "The states at the Fermi level are averaged over about 0.1 eV.", "A label such as Cu1 counts that element's sites, in the structure's order.", "The formation energy is relative to fcc Ca, hcp Mg and fcc Cu."], "values": {"formation_energy_eV_per_atom": -0.122, "energy_above_hull_meV_per_atom": 0, "cohesive_energy_eV_per_atom": 3.5, "band_gap_eV": 0.0, "states_at_fermi_level_per_eV_per_atom": 0.3, "unenhanced_sommerfeld_coefficient_mJ_per_K2_per_mol_of_atoms": 0.7, "density_g_per_cm3": 6.37, "volume_Å3_per_atom": 14.34, "magnetic_order": "none", "dimensions_of_bonding": 3, "is_polar": false, "nearest_neighbours_Å": {"Cu–Cu": 2.44, "Mg–Cu": 2.86, "Ca–Cu": 2.88}, "neighbours": {"Ca": "18 Cu (6 at 2.88 and 12 at 3.22 Å) and 2 Mg at 3.48 Å", "Mg": "12 Cu (3 at 2.86, 6 at 2.88 and 3 at 2.92 Å), 3 Mg at 3.06 Å and 1 Ca at 3.48 Å", "Cu1": "6 Cu at 2.44 Å and 6 Mg at 2.92 Å [icosahedron]", "Cu2": "9 Cu (3 at 2.48, 3 at 2.50 and 3 at 2.88 Å) and 3 Ca at 2.88 Å", "Cu3": "7 Cu at 2.44 to 2.51 Å, 3 Mg (1 at 2.86 and 2 at 2.88 Å) and 2 Ca at 3.22 Å [icosahedron]"}, "lowest_mixture_of_other_formulas": [{"formula": "CaCu5", "space_group": "P6/mmm", "share_of_atoms": 0.5, "formation_energy_eV_per_atom": -0.115, "structure_is_from": "the Materials Project"}, {"formula": "MgCu2", "space_group": "Fd-3m", "share_of_atoms": 0.5, "formation_energy_eV_per_atom": -0.126, "structure_is_from": "the Materials Project"}], "energy_above_that_mixture_meV_per_atom": -2}, "structure": {"cell": {"a": 4.986, "c": 23.987}, "sites": [["Ca", "3a", 0, 0, 0], ["Mg", "6c", 0, 0, 0.1451], ["Cu", "3b", 0, 0, 0.5], ["Cu", "6c", 0, 0, 0.3333], ["Cu", "18h", 0.1653, 0.8347, 0.2487]], "relaxed_in": "r²SCAN", "before_relaxation": {"source": "a calculated one from the Alexandria database", "space_group": "R-3m", "cell": {"a": 5.07, "c": 24.096}, "sites": [["Ca", "3a", 0, 0, 0], ["Mg", "6c", 0, 0, 0.1454], ["Cu", "3b", 0, 0, 0.5], ["Cu", "6c", 0, 0, 0.3335], ["Cu", "18h", 0.1649, 0.8351, 0.2483]]}}, "notes_on_the_results": {"notes": ["Another structure of this formula, one from OQMD in space group P6_3/mmc, lies 1 meV per atom below the crystal, which counts as a tie, and has nearly the same volume.", "No lower state came from starting with parallel spins."]}, "run_times": {"relaxation_and_ground_state": ["The learned potential PET-MAD, first guess at the structure, which DFT may not use (12 atoms): 11 s on 4 vCPUs (AMD EPYC).", "r²SCAN single point, 5 runs (12 atoms): from 11 s (64 k-points, spin-polarised) to 28 s (500 k-points) on 4 vCPUs (Intel Xeon), summing to 95 s.", "r²SCAN relaxation (12 atoms, 256 k-points, 4 steps): 11 s on 16 vCPUs (Intel Xeon).", "r²SCAN single point with band energies (12 atoms, 256 k-points, bands at 150 k-points): 23 s on 16 vCPUs (Intel Xeon).", "Together these used 16 vCPU-minutes."]}}